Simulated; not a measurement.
{"material": "amorphous Zn₀.₇Be₀.₃O₀.₆₁N₀.₂₆ on Ge", "family": "amorphous insulators on silicon, germanium and other cubic channels", "design": {"channel": "Ge", "host": "Zn", "guest": "Be", "share": 0.3, "nitrogen": 0.3}, "what": "one periodic stack of amorphous Zn₀.₇Be₀.₃O₀.₆₁N₀.₂₆ and Ge(001), with two interfaces", "formula": "Be30Zn70Ge88N30O71", "method": "A stack is periodic, with two abrupt interfaces on Ge(001), and has no native oxide, interlayer, hydrogen or fixed charge. The insulator has just enough extra anions to take the electrons of the faces' cut bonds. The insulator was melted and quenched between the faces by the learned potential PET-MAD, with every mass set to 25 u, under restraints that keep the channel whole, its back bonds free of anions, the anions apart and the film unpolarised. Then r²SCAN relaxed it for up to about eight steps at one k-point, with the channel's inner planes held, and lined up the two sides by the potentials at their atoms. The insulator's edges are medians over 6 cells of the glass alone, which PET-MAD quenched and r²SCAN relaxed. They are from PBE0 with 1/ε∞ of exact exchange, in one snapshot of PET-MAD's zero-point and 300 K vibrations. The channel's edges are HSE06's at r²SCAN's lattice, with the valence edge raised as spin–orbit coupling raises r²SCAN's. The code is our DFT code, but for the channel's lattice and spin–orbit shift and the glass's ε∞, which are VASP's.", "check_against_measurements": {"summary": "This method failed its check, against internal photoemission from one group on 12 channels and photoemission from seven groups on silicon. Between channels, a change in the insulator's conduction edge over the channel's valence edge was 0.68 eV off (root mean square), where 0.5 was allowed and predicting no change gives 0.70. A change of insulator was 0.69 eV off for electrons, against 0.64, and 0.87 for holes, against 0.92. Without silica, both were about twice as far off as predicting no change. Against internal photoemission, the conduction edges of insulators other than silica lay 0.5 eV too low on silicon, on average, and 0.5 eV too high on germanium. Barriers for holes were 0.7 eV too high on average, and Al₂O₃'s and HfO₂'s on silicon 0.9 to 2.3 eV too high. Nine of the alloy channels weren't compared, SiGe among them. The channel's gap, which the barrier for electrons subtracts, is unchecked, as are the density, the permittivity and the bonds.", "properties": {}}, "caveats": ["The potential feels no long-range field, and it sets where the ions near the interface end up, and so the interface's dipole. Melting eight pairs again in r²SCAN moved their mean barriers by up to 0.7 eV, and the standard errors leave that out.", "A stack has a gap if r²SCAN gives it over 0.3 eV at its one k-point. The others are averaged in, and the mean is unsound if they are the majority.", "By our own rule, a cell is partly crystallised if its cations' strongest Bragg peak is over half a perfect crystal's. Glassy ones have 0.15 to 0.4 of it, and some lie between.", "The hybrid's gaps of these glasses can miss those of real films by about 2 eV either way. Silica's is 9.9 eV against a measured 8.9 (Afanas'ev and Stesmans, 2000)."], "this_stack": {"electron_barrier_ev": null, "hole_barrier_ev": null, "r2scan_gap_at_one_k_point_ev": 0.041}, "mean_of_all_stacks": {"electron_barrier_ev": null, "hole_barrier_ev": null, "percent_with_a_gap": 40.0}, "partly_crystallised": false, "strongest_bragg_peak_of_the_cations": 0.129, "mean_atom_of_the_channel_faces": {"bonds_to_insulator_anions": 1.938, "bonds_to_insulator_cations": 0.25, "bonds_along_the_face": 0.0, "share_with_under_four_bonds": 0.0}, "largest_force_left_ev_angstrom": 0.128, "quench_ps": 15.6, "structure_from_learned_potential": {"lattice_angstrom": [[11.361, 0.0, 0.0], [0.0, 11.361, 0.0], [0.0, 0.0, 35.383]], "sites_fractional": [["Ge", 0.9777, 0.0153, 0.4024], ["Ge", 0.2809, 0.2538, 0.3991], ["Ge", 0.0019, 0.5124, 0.3941], ["Ge", 0.2086, 0.7209, 0.4056], ["Ge", 0.4877, 0.9947, 0.3927], ["Ge", 0.7828, 0.3006, 0.4046], ["Ge", 0.4909, 0.4796, 0.4044], ["Ge", 0.794, 0.7786, 0.4069], ["Ge", 0.1309, 0.3717, 0.3624], ["Ge", 0.3793, 0.1267, 0.3532], ["Ge", 0.1202, 0.8837, 0.3657], ["Ge", 0.3709, 0.6271, 0.367], ["Ge", 0.6292, 0.3819, 0.3621], ["Ge", 0.8664, 0.1416, 0.3611], ["Ge", 0.6393, 0.8731, 0.3647], ["Ge", 0.8781, 0.6426, 0.3583], ["Ge", 0.0034, 0.2518, 0.3215], ["Ge", 0.2451, 0.9974, 0.321], ["Ge", 0.0072, 0.7606, 0.3205], ["Ge", 0.2546, 0.5011, 0.3229], ["Ge", 0.5088, 0.2571, 0.3198], ["Ge", 0.7499, 0.0033, 0.3221], ["Ge", 0.5031, 0.7502, 0.325], ["Ge", 0.7523, 0.5074, 0.3216], ["Ge", 0.125, 0.125, 0.2809], ["Ge", 0.375, 0.375, 0.2809], ["Ge", 0.125, 0.625, 0.2809], ["Ge", 0.375, 0.875, 0.2809], ["Ge", 0.625, 0.125, 0.2809], ["Ge", 0.875, 0.375, 0.2809], ["Ge", 0.625, 0.625, 0.2809], ["Ge", 0.875, 0.875, 0.2809], ["Ge", 0.0, 0.0, 0.2408], ["Ge", 0.25, 0.25, 0.2408], ["Ge", 0.0, 0.5, 0.2408], ["Ge", 0.25, 0.75, 0.2408], ["Ge", 0.5, 0.0, 0.2408], ["Ge", 0.75, 0.25, 0.2408], ["Ge", 0.5, 0.5, 0.2408], ["Ge", 0.75, 0.75, 0.2408], ["Ge", 0.125, 0.375, 0.2007], ["Ge", 0.375, 0.125, 0.2007], ["Ge", 0.125, 0.875, 0.2007], ["Ge", 0.375, 0.625, 0.2007], ["Ge", 0.625, 0.375, 0.2007], ["Ge", 0.875, 0.125, 0.2007], ["Ge", 0.625, 0.875, 0.2007], ["Ge", 0.875, 0.625, 0.2007], ["Ge", 0.0, 0.25, 0.1605], ["Ge", 0.25, 0.0, 0.1605], ["Ge", 0.0, 0.75, 0.1605], ["Ge", 0.25, 0.5, 0.1605], ["Ge", 0.5, 0.25, 0.1605], ["Ge", 0.75, 0.0, 0.1605], ["Ge", 0.5, 0.75, 0.1605], ["Ge", 0.75, 0.5, 0.1605], ["Ge", 0.125, 0.125, 0.1204], ["Ge", 0.375, 0.375, 0.1204], ["Ge", 0.125, 0.625, 0.1204], ["Ge", 0.375, 0.875, 0.1204], ["Ge", 0.625, 0.125, 0.1204], ["Ge", 0.875, 0.375, 0.1204], ["Ge", 0.625, 0.625, 0.1204], ["Ge", 0.875, 0.875, 0.1204], ["Ge", 0.9955, 0.0045, 0.078], ["Ge", 0.2558, 0.2474, 0.08], ["Ge", 0.0027, 0.4964, 0.0799], ["Ge", 0.2472, 0.7551, 0.0802], ["Ge", 0.4996, 0.0001, 0.0785], ["Ge", 0.7503, 0.2544, 0.079], ["Ge", 0.5046, 0.4966, 0.0784], ["Ge", 0.7525, 0.7526, 0.0807], ["Ge", 0.1358, 0.3751, 0.0403], ["Ge", 0.377, 0.127, 0.0372], ["Ge", 0.1271, 0.8824, 0.0386], ["Ge", 0.3861, 0.6395, 0.0427], ["Ge", 0.6347, 0.3772, 0.0354], ["Ge", 0.881, 0.1434, 0.0367], ["Ge", 0.6365, 0.8817, 0.0396], ["Ge", 0.8831, 0.6315, 0.0424], ["Ge", 0.0442, 0.239, 0.994], ["Ge", 0.2472, 0.0062, 0.9966], ["Ge", 0.0177, 0.735, 0.9987], ["Ge", 0.2479, 0.5263, 0.0055], ["Ge", 0.5252, 0.2297, 0.9951], ["Ge", 0.733, 0.0336, 0.9986], ["Ge", 0.5357, 0.7329, 0.001], ["Ge", 0.7516, 0.5311, 0.9994], ["Be", 0.7731, 0.0571, 0.8798], ["Be", 0.943, 0.6003, 0.9378], ["O", 0.0097, 0.9514, 0.8337], ["Zn", 0.281, 0.531, 0.7003], ["Be", 0.194, 0.9896, 0.692], ["Be", 0.591, 0.4662, 0.7891], ["Zn", 0.3799, 0.8453, 0.6446], ["Zn", 0.4692, 0.7086, 0.5604], ["N", 0.1087, 0.5579, 0.7099], ["O", 0.6859, 0.7534, 0.7386], ["O", 0.6883, 0.7497, 0.9184], ["O", 0.1007, 0.6098, 0.4208], ["O", 0.0291, 0.5324, 0.9121], ["O", 0.7549, 0.489, 0.5074], ["N", 0.8659, 0.1875, 0.6241], ["N", 0.2962, 0.1812, 0.7948], ["O", 0.9811, 0.9028, 0.6409], ["O", 0.119, 0.7571, 0.7842], ["O", 0.8043, 0.9211, 0.8772], ["Be", 0.6151, 0.6413, 0.73], ["O", 0.0817, 0.0523, 0.5746], ["Zn", 0.9196, 0.1137, 0.5773], ["N", 0.6458, 0.0657, 0.7126], ["N", 0.3053, 0.9697, 0.621], ["Zn", 0.9871, 0.0153, 0.959], ["O", 0.2961, 0.7023, 0.5415], ["O", 0.5543, 0.3456, 0.774], ["O", 0.0818, 0.3017, 0.5672], ["Zn", 0.828, 0.8323, 0.9301], ["O", 0.4841, 0.8035, 0.9583], ["Zn", 0.9288, 0.5963, 0.7319], ["Zn", 0.6672, 0.8178, 0.8638], ["Zn", 0.7722, 0.7259, 0.688], ["N", 0.5315, 0.8656, 0.5573], ["O", 0.0737, 0.5182, 0.5425], ["N", 0.6973, 0.8231, 0.6438], ["Zn", 0.5687, 0.5198, 0.4985], ["O", 0.64, 0.0751, 0.5118], ["O", 0.9006, 0.2106, 0.5271], ["O", 0.0579, 0.3463, 0.4927], ["Zn", 0.9449, 0.2286, 0.7396], ["O", 0.5473, 0.0924, 0.8105], ["Zn", 0.7832, 0.592, 0.8108], ["O", 0.7521, 0.0238, 0.5771], ["Zn", 0.9351, 0.8345, 0.5368], ["Be", 0.4208, 0.5625, 0.7487], ["O", 0.2086, 0.2755, 0.7022], ["Zn", 0.2838, 0.6153, 0.6157], ["Zn", 0.6202, 0.1664, 0.4659], ["Zn", 0.6481, 0.8961, 0.5945], ["Zn", 0.983, 0.2922, 0.4486], ["O", 0.5144, 0.8251, 0.8829], ["Zn", 0.9523, 0.0861, 0.6587], ["Be", 0.5593, 0.7944, 0.922], ["O", 0.5558, 0.566, 0.7607], ["N", 0.6198, 0.1155, 0.9746], ["O", 0.258, 0.7699, 0.4519], ["O", 0.3012, 0.0302, 0.7151], ["Be", 0.1958, 0.2044, 0.6667], ["N", 0.1236, 0.102, 0.9775], ["Zn", 0.2046, 0.1878, 0.5778], ["Be", 0.2906, 0.3856, 0.6262], ["Zn", 0.3105, 0.0583, 0.5181], ["Zn", 0.0953, 0.8197, 0.9192], ["Be", 0.1299, 0.4282, 0.5695], ["Zn", 0.6274, 0.9251, 0.6833], ["Be", 0.1823, 0.7531, 0.56], ["Be", 0.5704, 0.146, 0.8503], ["Zn", 0.003, 0.6117, 0.5863], ["Zn", 0.3893, 0.1271, 0.6214], ["Zn", 0.2695, 0.6411, 0.9343], ["O", 0.5503, 0.1632, 0.6322], ["Zn", 0.9199, 0.3389, 0.62], ["Zn", 0.6493, 0.384, 0.8732], ["Zn", 0.3436, 0.5066, 0.5438], ["Zn", 0.1254, 0.1632, 0.9202], ["O", 0.1423, 0.0638, 0.5027], ["Zn", 0.8761, 0.9225, 0.7346], ["Zn", 0.7314, 0.4121, 0.7068], ["O", 0.1258, 0.0849, 0.6666], ["N", 0.9674, 0.7454, 0.9484], ["Be", 0.7719, 0.1339, 0.713], ["O", 0.2271, 0.1609, 0.8777], ["Zn", 0.2652, 0.6515, 0.4898], ["Zn", 0.9333, 0.079, 0.4864], ["N", 0.2547, 0.7845, 0.9122], ["O", 0.5138, 0.1061, 0.4276], ["O", 0.8844, 0.901, 0.4225], ["Zn", 0.4468, 0.2556, 0.802], ["Zn", 0.0181, 0.5317, 0.6669], ["Zn", 0.4028, 0.9554, 0.577], ["O", 0.6477, 0.2926, 0.5599], ["O", 0.6476, 0.103, 0.8822], ["Zn", 0.5744, 0.1918, 0.6844], ["O", 0.2602, 0.2527, 0.6304], ["Be", 0.056, 0.6432, 0.7989], ["Zn", 0.8596, 0.8924, 0.8233], ["Zn", 0.5125, 0.5907, 0.8582], ["N", 0.056, 0.3011, 0.7689], ["Zn", 0.9854, 0.4277, 0.7957], ["O", 0.7709, 0.9373, 0.7763], ["Zn", 0.2774, 0.5574, 0.8405], ["Zn", 0.356, 0.3592, 0.4766], ["O", 0.8104, 0.3416, 0.8813], ["Zn", 0.1514, 0.4221, 0.9348], ["Be", 0.3002, 0.0436, 0.8785], ["Zn", 0.7676, 0.3169, 0.5205], ["O", 0.828, 0.9751, 0.9621], ["O", 0.3494, 0.4801, 0.6521], ["N", 0.8091, 0.5545, 0.6926], ["O", 0.0465, 0.9869, 0.9082], ["N", 0.2632, 0.482, 0.4952], ["Be", 0.4934, 0.3783, 0.7363], ["O", 0.8574, 0.9643, 0.5144], ["O", 0.3815, 0.3664, 0.4187], ["Be", 0.9019, 0.2569, 0.8644], ["O", 0.1475, 0.7036, 0.5998], ["Zn", 0.0728, 0.4562, 0.8665], ["Zn", 0.5227, 0.4791, 0.6608], ["N", 0.5105, 0.5435, 0.5467], ["N", 0.6624, 0.5125, 0.628], ["Be", 0.1094, 0.984, 0.5373], ["Be", 0.7461, 0.0204, 0.5333], ["O", 0.8898, 0.1234, 0.8708], ["O", 0.3916, 0.0314, 0.9101], ["O", 0.2867, 0.948, 0.8447], ["N", 0.5551, 0.499, 0.9005], ["Zn", 0.2657, 0.1814, 0.7423], ["N", 0.892, 0.4205, 0.423], ["O", 0.5804, 0.4989, 0.446], ["Zn", 0.1789, 0.73, 0.7319], ["Zn", 0.3409, 0.2876, 0.874], ["N", 0.3894, 0.9808, 0.4786], ["Zn", 0.4444, 0.4384, 0.9357], ["O", 0.4315, 0.7031, 0.6195], ["Be", 0.9758, 0.0144, 0.8714], ["O", 0.4297, 0.9117, 0.7675], ["O", 0.466, 0.2744, 0.9506], ["O", 0.7357, 0.7584, 0.8169], ["N", 0.8717, 0.7197, 0.5699], ["Be", 0.4471, 0.728, 0.705], ["Zn", 0.601, 0.6758, 0.6354], ["O", 0.756, 0.2539, 0.4529], ["O", 0.3842, 0.89, 0.408], ["Zn", 0.5363, 0.1081, 0.9251], ["N", 0.8266, 0.5211, 0.9531], ["O", 0.7686, 0.6938, 0.4469], ["Be", 0.0196, 0.8456, 0.6797], ["N", 0.3481, 0.6779, 0.7331], ["N", 0.0327, 0.2965, 0.9447], ["O", 0.2512, 0.429, 0.8775], ["Zn", 0.6188, 0.0415, 0.7658], ["Be", 0.1497, 0.1142, 0.4621], ["Zn", 0.1363, 0.9555, 0.619], ["Zn", 0.6709, 0.5803, 0.9304], ["O", 0.9253, 0.79, 0.7063], ["N", 0.0199, 0.1202, 0.4412], ["O", 0.136, 0.6311, 0.99], ["O", 0.562, 0.357, 0.6986], ["O", 0.5445, 0.6405, 0.6916], ["Be", 0.016, 0.2862, 0.529], ["Zn", 0.7987, 0.6057, 0.5416], ["O", 0.7938, 0.2654, 0.7192], ["Zn", 0.7797, 0.5277, 0.4518], ["Be", 0.3933, 0.938, 0.7261], ["N", 0.3665, 0.1371, 0.5621], ["Zn", 0.1442, 0.2343, 0.8145], ["O", 0.1059, 0.8491, 0.5386], ["Be", 0.7964, 0.5238, 0.6457], ["Zn", 0.3931, 0.7517, 0.7832], ["O", 0.5001, 0.2655, 0.8569], ["N", 0.3931, 0.6688, 0.8299], ["O", 0.25, 0.4525, 0.5895], ["O", 0.8987, 0.0741, 0.7127], ["N", 0.6175, 0.6079, 0.9852], ["Be", 0.3446, 0.8829, 0.4493], ["O", 0.3738, 0.441, 0.7384], ["O", 0.1439, 0.862, 0.6955], ["Zn", 0.3544, 0.7961, 0.8672], ["Be", 0.1257, 0.458, 0.5059], ["Zn", 0.8543, 0.8153, 0.6162], ["Zn", 0.341, 0.9031, 0.9438], ["N", 0.928, 0.585, 0.7858], ["O", 0.1204, 0.5509, 0.8231], ["Zn", 0.1514, 0.88, 0.8191], ["Zn", 0.1267, 0.3968, 0.7307], ["O", 0.6538, 0.4989, 0.8257], ["Zn", 0.6102, 0.4548, 0.5809], ["N", 0.2937, 0.492, 0.9567], ["Be", 0.4084, 0.1155, 0.4587], ["O", 0.2664, 0.1691, 0.4433], ["O", 0.4578, 0.2292, 0.4856], ["Zn", 0.888, 0.3821, 0.9282], ["Zn", 0.5214, 0.944, 0.5098], ["N", 0.9289, 0.5011, 0.6239], ["O", 0.4579, 0.8612, 0.6939], ["Zn", 0.5112, 0.2027, 0.5407], ["Be", 0.7179, 0.8088, 0.7763], ["Zn", 0.6993, 0.1764, 0.6055], ["Zn", 0.3744, 0.0286, 0.8034], ["O", 0.0149, 0.3108, 0.8453]]}, "structure_after_r2scan": {"lattice_angstrom": [[11.361, 0.0, 0.0], [0.0, 11.361, 0.0], [0.0, 0.0, 35.383]], "sites_fractional": [["Ge", 0.9723, 0.0074, 0.4024], ["Ge", 0.2771, 0.2481, 0.3993], ["Ge", 0.9978, 0.5043, 0.3943], ["Ge", 0.204, 0.7124, 0.4054], ["Ge", 0.4821, 0.9877, 0.3927], ["Ge", 0.7773, 0.2937, 0.4023], ["Ge", 0.4848, 0.4725, 0.4042], ["Ge", 0.7912, 0.769, 0.4065], ["Ge", 0.1286, 0.3665, 0.3625], ["Ge", 0.3762, 0.1222, 0.3533], ["Ge", 0.1186, 0.8794, 0.3668], ["Ge", 0.3674, 0.6223, 0.3671], ["Ge", 0.6244, 0.3795, 0.3614], ["Ge", 0.8658, 0.1361, 0.3602], ["Ge", 0.6367, 0.8688, 0.3652], ["Ge", 0.8782, 0.6368, 0.3578], ["Ge", 0.0012, 0.2488, 0.321], ["Ge", 0.2417, 0.9938, 0.3208], ["Ge", 0.0058, 0.759, 0.3205], ["Ge", 0.2525, 0.4976, 0.3228], ["Ge", 0.5049, 0.2535, 0.3195], ["Ge", 0.7467, 0.9995, 0.3218], ["Ge", 0.5004, 0.7476, 0.3248], ["Ge", 0.75, 0.5047, 0.3211], ["Ge", 0.125, 0.125, 0.2809], ["Ge", 0.375, 0.375, 0.2809], ["Ge", 0.125, 0.625, 0.2809], ["Ge", 0.375, 0.875, 0.2809], ["Ge", 0.625, 0.125, 0.2809], ["Ge", 0.875, 0.375, 0.2809], ["Ge", 0.625, 0.625, 0.2809], ["Ge", 0.875, 0.875, 0.2809], ["Ge", 0.0, 0.0, 0.2408], ["Ge", 0.25, 0.25, 0.2408], ["Ge", 0.0, 0.5, 0.2408], ["Ge", 0.25, 0.75, 0.2408], ["Ge", 0.5, 0.0, 0.2408], ["Ge", 0.75, 0.25, 0.2408], ["Ge", 0.5, 0.5, 0.2408], ["Ge", 0.75, 0.75, 0.2408], ["Ge", 0.125, 0.375, 0.2007], ["Ge", 0.375, 0.125, 0.2007], ["Ge", 0.125, 0.875, 0.2007], ["Ge", 0.375, 0.625, 0.2007], ["Ge", 0.625, 0.375, 0.2007], ["Ge", 0.875, 0.125, 0.2007], ["Ge", 0.625, 0.875, 0.2007], ["Ge", 0.875, 0.625, 0.2007], ["Ge", 0.0, 0.25, 0.1605], ["Ge", 0.25, 0.0, 0.1605], ["Ge", 0.0, 0.75, 0.1605], ["Ge", 0.25, 0.5, 0.1605], ["Ge", 0.5, 0.25, 0.1605], ["Ge", 0.75, 0.0, 0.1605], ["Ge", 0.5, 0.75, 0.1605], ["Ge", 0.75, 0.5, 0.1605], ["Ge", 0.125, 0.125, 0.1204], ["Ge", 0.375, 0.375, 0.1204], ["Ge", 0.125, 0.625, 0.1204], ["Ge", 0.375, 0.875, 0.1204], ["Ge", 0.625, 0.125, 0.1204], ["Ge", 0.875, 0.375, 0.1204], ["Ge", 0.625, 0.625, 0.1204], ["Ge", 0.875, 0.875, 0.1204], ["Ge", 0.9952, 0.003, 0.0784], ["Ge", 0.2543, 0.2467, 0.0804], ["Ge", 0.0021, 0.4955, 0.0805], ["Ge", 0.2463, 0.7529, 0.0807], ["Ge", 0.4982, 0.9996, 0.0793], ["Ge", 0.7495, 0.2531, 0.0796], ["Ge", 0.5036, 0.4956, 0.0793], ["Ge", 0.7503, 0.7523, 0.0812], ["Ge", 0.1289, 0.3688, 0.0405], ["Ge", 0.3716, 0.1212, 0.038], ["Ge", 0.1224, 0.8756, 0.0391], ["Ge", 0.3784, 0.6303, 0.0433], ["Ge", 0.6273, 0.3715, 0.0362], ["Ge", 0.8759, 0.1372, 0.0371], ["Ge", 0.6295, 0.8767, 0.0401], ["Ge", 0.8783, 0.6271, 0.0435], ["Ge", 0.0368, 0.2307, 0.9945], ["Ge", 0.2408, 0.999, 0.9968], ["Ge", 0.0107, 0.7278, 0.9992], ["Ge", 0.2396, 0.5178, 0.0059], ["Ge", 0.5165, 0.2214, 0.9961], ["Ge", 0.7257, 0.0272, 0.9999], ["Ge", 0.527, 0.724, 0.0027], ["Ge", 0.7471, 0.5226, 0.0011], ["Be", 0.7589, 0.0441, 0.8805], ["Be", 0.9344, 0.5902, 0.9389], ["O", 0.9945, 0.9341, 0.8357], ["Zn", 0.2615, 0.5155, 0.7006], ["Be", 0.1745, 0.9739, 0.693], ["Be", 0.5708, 0.4508, 0.79], ["Zn", 0.3626, 0.8304, 0.6442], ["Zn", 0.4557, 0.6917, 0.5596], ["N", 0.0894, 0.5416, 0.7098], ["O", 0.6706, 0.7314, 0.7407], ["O", 0.6779, 0.7364, 0.9211], ["O", 0.0947, 0.604, 0.4207], ["O", 0.0194, 0.5227, 0.9128], ["O", 0.7428, 0.4754, 0.5071], ["N", 0.8513, 0.1736, 0.6245], ["N", 0.277, 0.166, 0.7952], ["O", 0.9649, 0.8871, 0.6411], ["O", 0.0995, 0.7425, 0.785], ["O", 0.7867, 0.9081, 0.8784], ["Be", 0.5933, 0.6252, 0.7314], ["O", 0.0665, 0.0385, 0.5741], ["Zn", 0.9056, 0.1005, 0.5774], ["N", 0.6237, 0.0466, 0.7138], ["N", 0.2893, 0.9533, 0.619], ["Zn", 0.9775, 0.0045, 0.9615], ["O", 0.2833, 0.6889, 0.5408], ["O", 0.5339, 0.3304, 0.7749], ["O", 0.068, 0.2877, 0.5664], ["Zn", 0.8158, 0.8226, 0.9315], ["O", 0.471, 0.787, 0.9597], ["Zn", 0.9108, 0.5803, 0.7318], ["Zn", 0.6539, 0.804, 0.8657], ["Zn", 0.7513, 0.7072, 0.6889], ["N", 0.5186, 0.8493, 0.5561], ["O", 0.0603, 0.5043, 0.5419], ["N", 0.6804, 0.8081, 0.6438], ["Zn", 0.5558, 0.5048, 0.4978], ["O", 0.6298, 0.0644, 0.5115], ["O", 0.8861, 0.1985, 0.5267], ["O", 0.0464, 0.3313, 0.4923], ["Zn", 0.9244, 0.207, 0.7401], ["O", 0.5284, 0.0749, 0.812], ["Zn", 0.7663, 0.5737, 0.8111], ["O", 0.7382, 0.01, 0.5772], ["Zn", 0.9224, 0.8212, 0.5368], ["Be", 0.3982, 0.547, 0.7502], ["O", 0.1889, 0.2587, 0.7019], ["Zn", 0.2688, 0.5994, 0.6156], ["Zn", 0.6157, 0.1572, 0.4659], ["Zn", 0.6332, 0.8813, 0.5941], ["Zn", 0.9649, 0.2805, 0.4488], ["O", 0.4997, 0.7845, 0.8836], ["Zn", 0.9352, 0.0704, 0.6591], ["Be", 0.5461, 0.769, 0.9236], ["O", 0.5335, 0.5486, 0.7612], ["N", 0.6095, 0.1057, 0.9764], ["O", 0.2564, 0.7577, 0.4514], ["O", 0.2819, 0.014, 0.716], ["Be", 0.1801, 0.1873, 0.6663], ["N", 0.1149, 0.0917, 0.9792], ["Zn", 0.1906, 0.1743, 0.5774], ["Be", 0.274, 0.3699, 0.6262], ["Zn", 0.3003, 0.0478, 0.5178], ["Zn", 0.0817, 0.8115, 0.919], ["Be", 0.1154, 0.4137, 0.569], ["Zn", 0.6094, 0.9127, 0.6816], ["Be", 0.1692, 0.739, 0.5593], ["Be", 0.5544, 0.1314, 0.851], ["Zn", 0.9884, 0.5985, 0.5857], ["Zn", 0.3766, 0.1104, 0.6193], ["Zn", 0.2529, 0.6289, 0.9349], ["O", 0.5362, 0.1424, 0.6338], ["Zn", 0.9021, 0.3258, 0.6203], ["Zn", 0.6348, 0.3701, 0.8734], ["Zn", 0.3284, 0.4902, 0.5439], ["Zn", 0.1111, 0.1496, 0.9202], ["O", 0.1316, 0.0525, 0.5025], ["Zn", 0.8528, 0.9041, 0.7345], ["Zn", 0.7137, 0.3942, 0.7067], ["O", 0.1101, 0.0674, 0.6664], ["N", 0.9568, 0.7359, 0.9495], ["Be", 0.7497, 0.1151, 0.7143], ["O", 0.2183, 0.1432, 0.8795], ["Zn", 0.2552, 0.6369, 0.4892], ["Zn", 0.9201, 0.0647, 0.4853], ["N", 0.2406, 0.7729, 0.9126], ["O", 0.5072, 0.0985, 0.4275], ["O", 0.8792, 0.8929, 0.4219], ["Zn", 0.4286, 0.2384, 0.8028], ["Zn", 0.0007, 0.5153, 0.6665], ["Zn", 0.3844, 0.9317, 0.5755], ["O", 0.6347, 0.2783, 0.5615], ["O", 0.6344, 0.0917, 0.8829], ["Zn", 0.5535, 0.1763, 0.6864], ["O", 0.2452, 0.2369, 0.6305], ["Be", 0.0387, 0.627, 0.7989], ["Zn", 0.843, 0.879, 0.8244], ["Zn", 0.5, 0.5831, 0.8596], ["N", 0.0362, 0.2821, 0.7686], ["Zn", 0.9673, 0.411, 0.7951], ["O", 0.753, 0.9181, 0.7774], ["Zn", 0.2611, 0.5392, 0.8398], ["Zn", 0.3449, 0.345, 0.477], ["O", 0.7984, 0.3307, 0.8822], ["Zn", 0.1436, 0.4079, 0.934], ["Be", 0.2907, 0.0269, 0.879], ["Zn", 0.7566, 0.3079, 0.5244], ["O", 0.8187, 0.9647, 0.9639], ["O", 0.3306, 0.4654, 0.6524], ["N", 0.7928, 0.536, 0.6925], ["O", 0.0323, 0.9788, 0.9098], ["N", 0.2505, 0.468, 0.4947], ["Be", 0.4728, 0.3642, 0.7373], ["O", 0.8459, 0.953, 0.5146], ["O", 0.3771, 0.3601, 0.4184], ["Be", 0.8876, 0.2435, 0.8651], ["O", 0.1338, 0.6881, 0.599], ["Zn", 0.0538, 0.4434, 0.8668], ["Zn", 0.5039, 0.464, 0.6616], ["N", 0.4964, 0.5269, 0.5458], ["N", 0.643, 0.4977, 0.6288], ["Be", 0.0971, 0.9714, 0.5369], ["Be", 0.7345, 0.0089, 0.5334], ["O", 0.8753, 0.1099, 0.8713], ["O", 0.3878, 0.0129, 0.9093], ["O", 0.2734, 0.9311, 0.8452], ["N", 0.5452, 0.488, 0.9016], ["Zn", 0.2441, 0.167, 0.7427], ["N", 0.8845, 0.4137, 0.422], ["O", 0.574, 0.4927, 0.4454], ["Zn", 0.1618, 0.7159, 0.7327], ["Zn", 0.326, 0.2733, 0.8744], ["N", 0.3805, 0.9733, 0.4776], ["Zn", 0.4319, 0.4272, 0.9355], ["O", 0.4158, 0.6884, 0.6188], ["Be", 0.9638, 0.0038, 0.8723], ["O", 0.4215, 0.9006, 0.7669], ["O", 0.4549, 0.2626, 0.9519], ["O", 0.7211, 0.7413, 0.819], ["N", 0.8561, 0.7072, 0.5698], ["Be", 0.4284, 0.7135, 0.7048], ["Zn", 0.5831, 0.6617, 0.6357], ["O", 0.7504, 0.2407, 0.4493], ["O", 0.3775, 0.883, 0.4073], ["Zn", 0.5258, 0.0997, 0.9261], ["N", 0.819, 0.5099, 0.9548], ["O", 0.7632, 0.6842, 0.4464], ["Be", 0.0006, 0.8293, 0.6799], ["N", 0.3305, 0.6645, 0.7337], ["N", 0.0231, 0.2841, 0.945], ["O", 0.235, 0.4137, 0.8787], ["Zn", 0.5906, 0.0124, 0.7666], ["Be", 0.1395, 0.1089, 0.4628], ["Zn", 0.1195, 0.9424, 0.6189], ["Zn", 0.6626, 0.5655, 0.9317], ["O", 0.9052, 0.7737, 0.706], ["N", 0.0099, 0.1113, 0.4414], ["O", 0.1288, 0.6242, 0.9911], ["O", 0.5412, 0.3419, 0.6995], ["O", 0.5273, 0.627, 0.6922], ["Be", 0.0029, 0.2714, 0.5285], ["Zn", 0.7833, 0.5931, 0.5415], ["O", 0.7711, 0.2464, 0.7207], ["Zn", 0.7707, 0.517, 0.4514], ["Be", 0.3779, 0.9246, 0.7257], ["N", 0.3537, 0.1271, 0.5618], ["Zn", 0.1261, 0.2206, 0.8141], ["O", 0.0935, 0.8361, 0.5383], ["Be", 0.7779, 0.5083, 0.6457], ["Zn", 0.3789, 0.7395, 0.7833], ["O", 0.4857, 0.2517, 0.8578], ["N", 0.3772, 0.6506, 0.8289], ["O", 0.235, 0.4366, 0.5892], ["O", 0.8773, 0.056, 0.7127], ["N", 0.6142, 0.6018, 0.9875], ["Be", 0.3389, 0.8733, 0.4487], ["O", 0.3518, 0.4256, 0.7395], ["O", 0.1241, 0.8469, 0.6964], ["Zn", 0.3376, 0.777, 0.8665], ["Be", 0.1127, 0.4439, 0.5054], ["Zn", 0.8371, 0.8019, 0.6163], ["Zn", 0.3334, 0.8887, 0.9426], ["N", 0.9106, 0.5691, 0.7859], ["O", 0.1033, 0.5339, 0.823], ["Zn", 0.136, 0.8633, 0.8204], ["Zn", 0.1035, 0.3791, 0.7296], ["O", 0.6358, 0.4833, 0.8261], ["Zn", 0.593, 0.4405, 0.5814], ["N", 0.2828, 0.4807, 0.9574], ["Be", 0.4042, 0.1073, 0.459], ["O", 0.2564, 0.1667, 0.4436], ["O", 0.452, 0.2191, 0.4855], ["Zn", 0.879, 0.3712, 0.9287], ["Zn", 0.5112, 0.9323, 0.5092], ["N", 0.9113, 0.4882, 0.6231], ["O", 0.4382, 0.8461, 0.6934], ["Zn", 0.5004, 0.1893, 0.5409], ["Be", 0.7026, 0.7888, 0.7781], ["Zn", 0.6842, 0.1592, 0.6073], ["Zn", 0.3558, 0.0138, 0.8035], ["O", 0.0015, 0.2952, 0.846]]}, "definitions": "The barrier for holes is the channel's valence edge less the insulator's, and that for electrons is the insulator's conduction edge less the channel's. By our own rule, the glass's valence edge passes over one filled level for every 20 anions, which in oxides usually puts it 0.2 to 0.7 eV under the highest, and with nitrogen can put it further. Its conduction edge passes over up to as many empty levels that are spread over fewer than ten atoms.", "notes_on_the_results": {"why_null": "Most of this design's stacks have no gap, so charge can cross their interfaces and pin the line-up. The mean barriers are left null, as are those of each stack with no gap."}, "run_times": ["r²SCAN and HSE06 on the channel's crystal in our DFT code (8 atoms): 44 s on 16 vCPUs (Intel Xeon).", "melt, quench and vibrations of the glass with PET-MAD, 6 runs (155 atoms): 3,499 to 4,395 s each on 4 vCPUs (AMD EPYC, Intel Xeon).", "r²SCAN relaxation of the glass in our DFT code, 6 runs (155 atoms): 260 to 1,601 s each on 16 vCPUs (AMD EPYC, Intel Xeon).", "levels of the glass in our DFT code, once with HSE06 and twice with dielectric-dependent PBE0, 6 runs (155 atoms): 581 to 1,586 s each on 16 vCPUs (AMD EPYC, Intel Xeon).", "melt and quench of the insulator on the channel with PET-MAD, 10 runs (289 atoms): 755 to 1,729 s each on 16 vCPUs (AMD EPYC, Intel Xeon).", "r²SCAN relaxation of the stack in our DFT code, 10 runs (289 atoms): 362 to 996 s each on 16 vCPUs (AMD EPYC, Intel Xeon)."]}